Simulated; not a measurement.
{"formula": "Na2AgSbI6", "space_group": "R3", "property": "Mössbauer parameters", "of": {"nucleus": "121Sb"}, "method": {"name": "r²SCAN+rVV10", "program": "dft", "known_error": "In our tests its isomer shifts missed 16 measured ones by 0.5 mm/s on average, and its quadrupole couplings missed 83 measured ones of various elements, three of them Sb's, by 10% in the median."}, "notes": ["The parameters are for atoms at rest. Velocities are for the γ ray of 37.13 keV. The coupling is eQVzz, for the ground level's tabulated quadrupole moment Q of −543 mb (Stone, IAEA, INDC(NDS)-0833, 2021).", "The isomer shift is against InSb, from the density at the nucleus by a straight line that is fitted to the measured shifts of 16 sites. In our tests that line put InSb itself at +0.47 mm/s, and not at zero. How well it ranks similar crystals hasn't been tested.", "Spin–orbit coupling is left out, which can move the gradients at and beside Sb and I. In our tests it moved some heavy elements' by next to nothing, and Bi's in Bi₂Se₃ by over half.", "The remaining notes are on the crystal's structure and ground state.", "r²SCAN+rVV10 puts Cu's and Ag's filled d levels too high, so such a compound's gap is typically 1 to 2 eV too narrow, and can close.", "With spin–orbit coupling a gap in r²SCAN+rVV10 is usually too narrow, so it needn't be nearer the real one than the gap without."], "structure": {"cell": {"a": 7.746, "c": 20.9}, "sites": [["Na", "3a", 0, 0, 0], ["Na", "3a", 0, 0, 0.4948], ["Ag", "3a", 0, 0, 0.1892], ["Sb", "3a", 0, 0, 0.6841], ["I", "9b", 0.0281, 0.6863, 0.263], ["I", "9b", 0.0355, 0.3389, 0.7655]], "relaxed_in": "r²SCAN+rVV10", "starting_structure": "a calculated one from the Alexandria database"}, "values": {"sites": {"Sb": {"isomer_shift_mm_per_s": -8.33, "quadrupole_coupling_mm_per_s": -0.18, "Vzz_1e21_V_per_m2": 0.42, "asymmetry": 0, "Vzz_axis": "along c"}}}, "ground_state": {"method": "r²SCAN+rVV10", "program": "dft", "energy_above_hull_meV_per_atom": 32, "magnetic_order": "none"}, "notes_on_the_results": {"notes": ["By Löwdin's projections, Sb's valence shell holds 1.97 s and 2.42 p electrons, of which the p orbital along the axis of Vzz holds 0.81 electrons, and the two across it 0.81 each on average. These counts move charge from anions to cations, so they compare only between sites with like neighbours, and to about 0.03 electron. In our tests an imbalance of under 0.2 electron followed the gradient poorly. In a few test crystals an s electron was worth about −19 mm/s of shift, and a p electron +1."]}, "run_times": {"this_property": ["r²SCAN+rVV10 single point with electric field gradients (10 atoms, 5×5×5 k-mesh): 20 s on 4 vCPUs (AMD EPYC).", "r²SCAN+rVV10 single point (10 atoms, 5×5×5 k-mesh): 27 s on 4 vCPUs (AMD EPYC).", "Together these used 3.1 vCPU-minutes."]}}